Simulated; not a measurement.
{"formula": "Li4PtHgGe2", "space_group": "P-4m2", "property": "band gap", "method": {"name": "HSE06, without phonons or spin–orbit coupling", "program": "dft", "known_error": "In our tests HSE06 closed several narrow gaps, of up to 0.3 eV, and an optical one of 0.75 eV. A zero can also be false where the real crystal has a lower symmetry."}, "values": {"band_gap_eV": 0.0, "band_gap_with_spin_orbit_eV": null}, "structure": {"cell": {"a": 4.366, "c": 6.282}, "sites": [["Li", "1a", 0, 0, 0], ["Li", "1c", 0.5, 0.5, 0.5], ["Li", "2g", 0, 0.5, 0.234], ["Pt", "1b", 0.5, 0.5, 0], ["Hg", "1d", 0, 0, 0.5], ["Ge", "2g", 0, 0.5, 0.7813]], "relaxed_in": "r²SCAN", "starting_structure": "a calculated one from the Open Quantum Materials Database"}, "ground_state": {"method": "r²SCAN", "program": "dft", "energy_above_hull_meV_per_atom": 0, "band_gap_eV": 0.0, "band_gap_with_spin_orbit_eV": 0.0, "magnetic_order": "none"}, "notes_on_the_results": {"notes": ["HSE06 with spin–orbit coupling wasn't run, since so plain a metal would have no gap with it either."]}, "run_times": {"this_property": ["HSE06 single point with band energies (8 atoms, 108 k-points, bands at 5 k-points): 23 s on 16 vCPUs (Intel Xeon)."]}}